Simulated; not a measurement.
{"formula": "CaMgPd2", "space_group": "P4/mmm", "property": "plasma frequency and Fermi velocity", "method": {"name": "r²SCAN", "program": "The DFT code and BoltzTraP2 26.3.1", "known_error": "In our tests on 28 metals, its plasma frequencies missed the measured ones by 13% in the median and were mostly too high, most of all in the magnets Fe and FeSn, at 1.7 and 2.6 times the measured."}, "notes": ["BoltzTraP2 interpolated the bands from 4350 irreducible k-points. The sums over the Fermi surface are at 300 K, without spin–orbit coupling. The plasma frequency is Drude's, unscreened. All electrons are taken to have one mean free path λ, which isn't calculated. Correlations that make electrons heavier are left out."], "values": {"plasma_frequency_eV": 5.9, "rms_fermi_velocity_1e5_m_per_s": 7.91, "resistivity_times_mean_free_path_1e-16_ohm_m2": 12.0, "lowest_plasma_frequency_eV": 5.53, "highest_plasma_frequency_eV": 6.07, "resistivity_times_mean_free_path_along_best_axis_1e-16_ohm_m2": 10.9, "resistivity_times_mean_free_path_along_worst_axis_1e-16_ohm_m2": 15.4}, "structure": {"cell": {"a": 3.296, "c": 6.816}, "sites": [["Ca", "1a", 0, 0, 0], ["Mg", "1b", 0, 0, 0.5], ["Pd", "2h", 0.5, 0.5, 0.2839]], "relaxed_in": "r²SCAN", "starting_structure": "a calculated one from the Alexandria database"}, "ground_state": {"method": "r²SCAN", "program": "dft", "energy_above_hull_meV_per_atom": 50, "magnetic_order": "none"}, "notes_on_the_results": {"notes": ["The plasma frequency is 6.07 eV in the ab plane and 5.53 along c, with a root mean square of 5.90. On their own k-mesh, these sums have 0.39 states per eV and atom at the Fermi level.", "The resistivity times λ is 10.9 × 10⁻¹⁶ Ω m² in the ab plane and 15.4 along c, with a harmonic mean of 12.0."]}, "run_times": {"this_property": ["r²SCAN single point with band energies, 7 runs (4 atoms, 576 k-points): from 9 s (bands at 105 k-points) to 16 s (bands at 320 k-points) on 4 vCPUs (AMD EPYC), summing to 94 s.", "r²SCAN single point with band energies, 3 runs (4 atoms, 576 k-points): from 9 s (bands at 1,617 k-points) to 16 s (bands at 2,175 k-points) on 16 vCPUs (AMD EPYC), summing to 35 s.", "BoltzTraP2, band interpolation and Boltzmann transport, 4 runs (4 atoms, 4 bands): from 9 s (105 irreducible k-points) to 28 s (1,617 irreducible k-points) on 4 vCPUs (AMD EPYC), summing to 62 s.", "BoltzTraP2, band interpolation and Boltzmann transport (4 atoms, 4 bands, 4,350 irreducible k-points): 85 s on 32 vCPUs (AMD EPYC).", "Together these used 65 vCPU-minutes."]}}